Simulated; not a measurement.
{"formula": "K2Li2SeS", "space_group": "P4mm", "property": "Bader charges", "method": {"name": "r²SCAN, with Bader's analysis of the density", "program": "our DFT code", "known_error": "In our tests on over 100 crystals, our DFT code's and VASP's mean charges of an element differed by 0.01 e in the median, and by about 0.3 e at most, in perchlorates, where our DFT code's match a calculation with all the electrons."}, "notes": ["A Bader charge is not an oxidation state: in a salt it's usually smaller, and in an alloy it also counts how the atoms share the space.", "Our own script averages the atoms' charges, and gives any maximum of the density on a bond between two like atoms of a non-metal or metalloid to those atoms.", "The remaining notes are on the crystal's structure and ground state.", "The gap in r²SCAN is typically 20 to 30% too narrow, by our tests."], "structure": {"cell": {"a": 4.404, "c": 7.097}, "sites": [["K", "1a", 0, 0, 0], ["K", "1b", 0.5, 0.5, 0.3196], ["Li", "2c", 0.5, 0, 0.6718], ["Se", "1a", 0, 0, 0.4733], ["S", "1b", 0.5, 0.5, 0.8536]], "relaxed_in": "r²SCAN", "starting_structure": "a calculated one from the Open Quantum Materials Database"}, "values": {"mean_charges_e": {"K": 0.78, "Li": 0.88, "Se": -1.64, "S": -1.67}, "mean_basin_volumes_Å3": {"K": 22.2, "Li": 3.8, "Se": 44.5, "S": 41.3}}, "ground_state": {"method": "r²SCAN", "program": "our DFT code", "energy_above_hull_meV_per_atom": 6, "magnetic_order": "none"}, "run_times": {"this_property": ["Our DFT code, r²SCAN single point with Bader charges (6 atoms, 294 k-points): 17 s on 4 vCPUs (Intel Xeon)."]}}